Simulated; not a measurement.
{"series": "H that takes the H off one passivated site (at H108, a dangling bond on As, backed by one As, one Ga and one In) in a stack of Al₂O₃ on As-terminated In₀.₅Ga₀.₅As(001), by that H", "what_changes": "that H", "about": "These values are gathered from the members' own records, and the series may have further members that aren't given here. A pair of members is compared in the methods that have both. The methods disagree on it if two put it in opposite orders, each by more than any stated margin, and it's otherwise too close to tell if one is within that margin. Signs are counted likewise. A percentage is null where the mean size is within the margin. Agreement between methods doesn't show that they're right.", "quantities": [{"quantity": "the barrier from the start, in eV", "methods_and_checks": ["Plane-wave PAW DFT, with waves that fade out about a cutoff of 510 eV and end at 561, the one k-point (¼, ¼, ¼) and 0.01 eV of Gaussian smearing. A learned potential proposed each route, and r²SCAN and HSE06 each relaxed its ends and its elastic band, unless a member's note says otherwise. The other hybrids are single points on HSE06's path, and the other functionals on r²SCAN's. Each member has its own lowest route, so the partner atoms can differ, as well as what the series changes. A route has a start and an end. Each is this route's own local minimum, with the reactants or the products side by side, and their lowest form can lie well under it. A site alone was relaxed once from the clean stack's structure, with no search for lower forms. Against 10 measured activation energies of H₂'s reaction with dangling bonds and of the H's loss, with zero-point terms, HSE06 was 0.35 eV off on average (16% of their size). That missed our marks, but beat predicting no change between like cases. The others' mean misses were: HISS 0.36 eV (17%), r²SCAN 0.39 eV (18%). At the Si and Ge of a channel, its barriers counted from H₂ in the gas were on average 0.33 eV too low (21%), and its energies to free an H atom 0.48 eV too high (18%). Some of the measured barriers count from H₂ dissolved in the oxide, which could move that first error by 0.1 eV (6%) either way. Those are all in Si, SiGe, SiC or SiO₂, and no other material's, passivant's or step's energy was checked. For Al₂O₃ on As-terminated In₀.₅Ga₀.₅As(001), the HSE06 barrier for holes from In₀.₅Ga₀.₅As into amorphous Al₂O₃, as a mean over its interfaces, is 1.17 eV (44%) over one laboratory's measurement. For Al₂O₃ on As-terminated In₀.₅Ga₀.₅As(001), the HSE06 barrier for electrons from the valence edge of In₀.₅Ga₀.₅As into amorphous Al₂O₃, as a mean over its interfaces, is 1.76 eV (52%) under the median of 2 laboratories' measurements. On Al₂O₃ on As-terminated In₀.₅Ga₀.₅As(001): Its faces' As was allowed to bond to the film's metal but not to O, which sets a large dipole. Seven As atoms there are threefold. In HSE06 the film's bands, and probably its defects' levels with them, lie 1.7 eV lower against the channel than on a cation-terminated (001) face, and the barrier for electrons is 1.1 eV in place of 2.8. Measured barriers are nearer the latter."], "members": [{"member": "H in a bond of the channel, with the charge +1", "note": "The step is As–H + H in a bond of the channel → bare As + H₂, in a cell of charge +1. In HSE06 and r²SCAN the step between the relaxed ends differs from its name, as As4–As20 also forms. In HSE06 and r²SCAN H249 starts on As7 alone, and not midway in a bond. In HSE06 the program warned that an end may lie above its minimum, which would make the barrier from it too low. In HSE06 the path passes a well of at least 0.25 eV, so it is more than one step, and only one of its tops was climbed. In HSE06 the path dips at least 0.25 eV under its end on that side of the top, so the barrier from that dip is higher. In r²SCAN the path passes a well of at least 0.42 eV, so it is more than one step, and only one of its tops was climbed. In r²SCAN another route's start, with the reactants placed otherwise, lies 0.15 eV under this one's, so the barrier from there is that much higher. In r²SCAN another route's end, with the products placed otherwise, lies 0.45 eV under this one's, so the barrier from there is that much higher.", "HSE06": 1.74, "HISS": 2.03, "r²SCAN": 1.56}, {"member": "H in a bond of the channel, with the charge −1", "note": "The step is As–H + H in a bond of the channel → bare As + H₂, in a cell of charge −1. In HSE06 and r²SCAN H249 starts on As5 alone, and not midway in a bond.", "HSE06": 1.36, "HISS": 1.59, "r²SCAN": 1.21}, {"member": "a proton on an anion", "note": "The step is As–H + H on an anion → bare As + H₂, in a cell of charge +1. In HSE06 and r²SCAN the step between the relaxed ends differs from its name, as As4–As20 also forms. In HSE06 the path passes a well of at least 0.38 eV, so it is more than one step, and only one of its tops was climbed.", "HSE06": 1.04, "HISS": 1.21, "r²SCAN": 0.87}], "agreement": {"margin": 0.05, "all methods": {"on_each_member's_sign": {"agree": 3, "disagree": 0}, "on_each_pair's_order": {"agree": 3, "disagree": 0}}, "HISS against HSE06": {"on_each_member's_sign": {"agree": 3, "disagree": 0}, "on_each_pair's_order": {"agree": 3, "disagree": 0}, "mean_difference": 0.23, "mean_absolute_difference_as_percent_of_the_mean_size": 16.7, "mean_absolute_difference_in_changes_between_members_as_percent_of_their_mean_size": 17.1}, "r²SCAN against HSE06": {"on_each_member's_sign": {"agree": 3, "disagree": 0}, "on_each_pair's_order": {"agree": 3, "disagree": 0}, "mean_difference": -0.167, "mean_absolute_difference_as_percent_of_the_mean_size": 12.1, "mean_absolute_difference_in_changes_between_members_as_percent_of_their_mean_size": 4.3}}}, {"quantity": "the reverse barrier, in eV", "methods_and_checks": ["Plane-wave PAW DFT, with waves that fade out about a cutoff of 510 eV and end at 561, the one k-point (¼, ¼, ¼) and 0.01 eV of Gaussian smearing. A learned potential proposed each route, and r²SCAN and HSE06 each relaxed its ends and its elastic band, unless a member's note says otherwise. The other hybrids are single points on HSE06's path, and the other functionals on r²SCAN's. Each member has its own lowest route, so the partner atoms can differ, as well as what the series changes. A route has a start and an end. Each is this route's own local minimum, with the reactants or the products side by side, and their lowest form can lie well under it. A site alone was relaxed once from the clean stack's structure, with no search for lower forms. Against 10 measured activation energies of H₂'s reaction with dangling bonds and of the H's loss, with zero-point terms, HSE06 was 0.35 eV off on average (16% of their size). That missed our marks, but beat predicting no change between like cases. The others' mean misses were: HISS 0.36 eV (17%), r²SCAN 0.39 eV (18%). At the Si and Ge of a channel, its barriers counted from H₂ in the gas were on average 0.33 eV too low (21%), and its energies to free an H atom 0.48 eV too high (18%). Some of the measured barriers count from H₂ dissolved in the oxide, which could move that first error by 0.1 eV (6%) either way. Those are all in Si, SiGe, SiC or SiO₂, and no other material's, passivant's or step's energy was checked. For Al₂O₃ on As-terminated In₀.₅Ga₀.₅As(001), the HSE06 barrier for holes from In₀.₅Ga₀.₅As into amorphous Al₂O₃, as a mean over its interfaces, is 1.17 eV (44%) over one laboratory's measurement. For Al₂O₃ on As-terminated In₀.₅Ga₀.₅As(001), the HSE06 barrier for electrons from the valence edge of In₀.₅Ga₀.₅As into amorphous Al₂O₃, as a mean over its interfaces, is 1.76 eV (52%) under the median of 2 laboratories' measurements. On Al₂O₃ on As-terminated In₀.₅Ga₀.₅As(001): Its faces' As was allowed to bond to the film's metal but not to O, which sets a large dipole. Seven As atoms there are threefold. In HSE06 the film's bands, and probably its defects' levels with them, lie 1.7 eV lower against the channel than on a cation-terminated (001) face, and the barrier for electrons is 1.1 eV in place of 2.8. Measured barriers are nearer the latter."], "members": [{"member": "H in a bond of the channel, with the charge +1", "note": "The step is As–H + H in a bond of the channel → bare As + H₂, in a cell of charge +1. In HSE06 and r²SCAN the step between the relaxed ends differs from its name, as As4–As20 also forms. In HSE06 and r²SCAN H249 starts on As7 alone, and not midway in a bond. In HSE06 the program warned that an end may lie above its minimum, which would make the barrier from it too low. In HSE06 the path passes a well of at least 0.25 eV, so it is more than one step, and only one of its tops was climbed. In HSE06 the path dips at least 0.25 eV under its end on that side of the top, so the barrier from that dip is higher. In r²SCAN the path passes a well of at least 0.42 eV, so it is more than one step, and only one of its tops was climbed. In r²SCAN another route's start, with the reactants placed otherwise, lies 0.15 eV under this one's, so the barrier from there is that much higher. In r²SCAN another route's end, with the products placed otherwise, lies 0.45 eV under this one's, so the barrier from there is that much higher.", "HSE06": 1.08, "HISS": 1.2, "r²SCAN": 0.91}, {"member": "H in a bond of the channel, with the charge −1", "note": "The step is As–H + H in a bond of the channel → bare As + H₂, in a cell of charge −1. In HSE06 and r²SCAN H249 starts on As5 alone, and not midway in a bond.", "HSE06": 1.27, "HISS": 1.43, "r²SCAN": 1.24}], "agreement": {"margin": 0.05, "all methods": {"on_each_member's_sign": {"agree": 2, "disagree": 0}, "on_each_pair's_order": {"agree": 1, "disagree": 0}}, "HISS against HSE06": {"on_each_member's_sign": {"agree": 2, "disagree": 0}, "on_each_pair's_order": {"agree": 1, "disagree": 0}, "mean_difference": 0.14, "mean_absolute_difference_as_percent_of_the_mean_size": 11.9, "mean_absolute_difference_in_changes_between_members_as_percent_of_their_mean_size": 21.1}, "r²SCAN against HSE06": {"on_each_member's_sign": {"agree": 2, "disagree": 0}, "on_each_pair's_order": {"agree": 1, "disagree": 0}, "mean_difference": -0.1, "mean_absolute_difference_as_percent_of_the_mean_size": 8.5, "mean_absolute_difference_in_changes_between_members_as_percent_of_their_mean_size": 73.7}}}, {"quantity": "the reaction energy, in eV", "methods_and_checks": ["Plane-wave PAW DFT, with waves that fade out about a cutoff of 510 eV and end at 561, the one k-point (¼, ¼, ¼) and 0.01 eV of Gaussian smearing. A learned potential proposed each route, and r²SCAN and HSE06 each relaxed its ends and its elastic band, unless a member's note says otherwise. The other hybrids are single points on HSE06's path, and the other functionals on r²SCAN's. Each member has its own lowest route, so the partner atoms can differ, as well as what the series changes. A route has a start and an end. Each is this route's own local minimum, with the reactants or the products side by side, and their lowest form can lie well under it. A site alone was relaxed once from the clean stack's structure, with no search for lower forms. Against 10 measured activation energies of H₂'s reaction with dangling bonds and of the H's loss, with zero-point terms, HSE06 was 0.35 eV off on average (16% of their size). That missed our marks, but beat predicting no change between like cases. The others' mean misses were: HISS 0.36 eV (17%), r²SCAN 0.39 eV (18%). At the Si and Ge of a channel, its barriers counted from H₂ in the gas were on average 0.33 eV too low (21%), and its energies to free an H atom 0.48 eV too high (18%). Some of the measured barriers count from H₂ dissolved in the oxide, which could move that first error by 0.1 eV (6%) either way. Those are all in Si, SiGe, SiC or SiO₂, and no other material's, passivant's or step's energy was checked. For Al₂O₃ on As-terminated In₀.₅Ga₀.₅As(001), the HSE06 barrier for holes from In₀.₅Ga₀.₅As into amorphous Al₂O₃, as a mean over its interfaces, is 1.17 eV (44%) over one laboratory's measurement. For Al₂O₃ on As-terminated In₀.₅Ga₀.₅As(001), the HSE06 barrier for electrons from the valence edge of In₀.₅Ga₀.₅As into amorphous Al₂O₃, as a mean over its interfaces, is 1.76 eV (52%) under the median of 2 laboratories' measurements. On Al₂O₃ on As-terminated In₀.₅Ga₀.₅As(001): Its faces' As was allowed to bond to the film's metal but not to O, which sets a large dipole. Seven As atoms there are threefold. In HSE06 the film's bands, and probably its defects' levels with them, lie 1.7 eV lower against the channel than on a cation-terminated (001) face, and the barrier for electrons is 1.1 eV in place of 2.8. Measured barriers are nearer the latter."], "members": [{"member": "H in a bond of the channel, with the charge +1", "note": "The step is As–H + H in a bond of the channel → bare As + H₂, in a cell of charge +1. In HSE06 and r²SCAN the step between the relaxed ends differs from its name, as As4–As20 also forms. In HSE06 and r²SCAN H249 starts on As7 alone, and not midway in a bond. In HSE06 the program warned that an end may lie above its minimum, which would make the barrier from it too low. In HSE06 the path passes a well of at least 0.25 eV, so it is more than one step, and only one of its tops was climbed. In HSE06 the path dips at least 0.25 eV under its end on that side of the top, so the barrier from that dip is higher. In r²SCAN the path passes a well of at least 0.42 eV, so it is more than one step, and only one of its tops was climbed. In r²SCAN another route's start, with the reactants placed otherwise, lies 0.15 eV under this one's, so the barrier from there is that much higher. In r²SCAN another route's end, with the products placed otherwise, lies 0.45 eV under this one's, so the barrier from there is that much higher.", "HSE06": 0.66, "HISS": 0.83, "r²SCAN": 0.65}, {"member": "H in a bond of the channel, with the charge −1", "note": "The step is As–H + H in a bond of the channel → bare As + H₂, in a cell of charge −1. In HSE06 and r²SCAN H249 starts on As5 alone, and not midway in a bond.", "HSE06": 0.09, "HISS": 0.17, "r²SCAN": -0.03}], "agreement": {"margin": 0.05, "all methods": {"on_each_member's_sign": {"agree": 1, "disagree": 0, "too_close_to_tell": 1}, "on_each_pair's_order": {"agree": 1, "disagree": 0}}, "HISS against HSE06": {"on_each_member's_sign": {"agree": 2, "disagree": 0}, "on_each_pair's_order": {"agree": 1, "disagree": 0}, "mean_difference": 0.125, "mean_absolute_difference_as_percent_of_the_mean_size": 33.3, "mean_absolute_difference_in_changes_between_members_as_percent_of_their_mean_size": 15.8}, "r²SCAN against HSE06": {"on_each_member's_sign": {"agree": 1, "disagree": 0, "too_close_to_tell": 1}, "on_each_pair's_order": {"agree": 1, "disagree": 0}, "mean_difference": -0.065, "mean_absolute_difference_as_percent_of_the_mean_size": 17.3, "mean_absolute_difference_in_changes_between_members_as_percent_of_their_mean_size": 19.3}}}]}